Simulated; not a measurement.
{"formula": "TaNi12Ge3", "space_group": "P4/mmm", "property": "optical response and colour of a metal", "method": {"name": "r²SCAN", "program": "dft", "known_error": "In our tests on 21 metals, its reflectance near 633 nm missed the measured one by 4 percentage points in the median, but by 19 to 28 in copper, TiN and AuAl₂, and in an earlier test by 38 in VN."}, "notes": ["The spectrum is that of independent particles, without local fields or spin–orbit coupling. The free electrons' damping isn't calculated, but taken as 0.1 eV. The transitions between bands are smeared by 0.1 eV, and their lifetimes, which would smooth peaks and dips, are left out.", "A reflectance is a flat surface's at normal incidence, and the colour is that of its mirror reflection in daylight. They and ε are means over polarisations. The film is free-standing and has that mean ε, and the sunlight is AM1.5G. The sphere is far smaller than the wavelength, and a value for a range is a mean over photon energy.", "The lowest plasmon is taken as the first energy at which ε₁ rises through zero with an ε₂ under 2, or under 5 if that zero is sharp. The strongest peak of energy loss can lie far higher. Over 8 eV ε₁ often grazes zero, so the plasmon can be many eV wide, and another zero could have counted. Its energy hasn't been tested against measurement."], "structure": {"cell": {"a": 3.566, "c": 14.188}, "sites": [["Ta", "1a", 0, 0, 0], ["Ni", "1c", 0.5, 0.5, 0], ["Ni", "1d", 0.5, 0.5, 0.5], ["Ni", "2h", 0.5, 0.5, 0.2524], ["Ni", "4i", 0, 0.5, 0.1283], ["Ni", "4i", 0, 0.5, 0.3763], ["Ge", "1b", 0, 0, 0.5], ["Ge", "2g", 0, 0, 0.2558]], "relaxed_in": "r²SCAN", "starting_structure": "a calculated one from the Alexandria database"}, "values": {"unscreened_plasma_energy_of_free_electrons_eV": 2.14, "least_unscreened_plasma_energy_over_polarisations_eV": 1.26, "polarisation_of_plasmon_and_onset": "across c", "lowest_plasmon_eV": 18.34, "interband_onset_eV": null, "reflectance_percent": {"450 nm": 54, "550 nm": 59, "633 nm": 68, "650 nm": 68}, "permittivity_at_633_nm": {"ε1": -12, "ε2": 28}, "interband_ε2": {"0.5 eV": 27, "0.75 eV": 49, "1 eV": 59, "1.25 eV": 63, "1.5 eV": 53, "2 eV": 26, "3 eV": 15, "5 eV": 8.9}, "plasmonic_quality_−ε1/ε2_at_633_nm": 0.43, "colour_CIELAB": {"L*": 82, "a*": 4, "b*": 6, "C*": 7}, "sunlight_absorbed_by_an_opaque_piece_percent": 37, "daylight_through_a_10_nm_film_percent": 20, "width_of_hyperbolic_range_eV": 0.0, "absorption_of_a_small_sphere_in_water_um2_per_um3": {"400 to 700 nm": 14, "700 to 1350 nm": 2.5}, "mean_interband_ε2_from_800_to_2500_nm": 52}, "ground_state": {"method": "r²SCAN", "program": "dft", "energy_above_hull_meV_per_atom": 0, "magnetic_order": "none"}, "notes_on_the_results": {"notes": ["The free electrons' plasma energy is 2.14 eV (2.5 across c and 1.3 along c). The plasmon is given for light polarised across c, where the crystal conducts best. That polarisation's ε₁ first rises through zero at 0.30 eV, but with an ε₂ of 42 that is too damped to count as a plasmon. The lowest zero that is sharp, or has little loss, is the plasmon at 18.34 eV.", "Up to 8 eV, the mean ε₂ of the transitions between bands has a local peak of 62 at 1.2 eV. For light polarised across c, the ε₂ of the transitions between bands is already over 1 at 0.3 eV, the lowest energy that is looked at, so no onset is given. A clear window, in which it stays under 1 just above the plasmon, is looked for only where the plasmon lies under 5 eV.", "The absorption of a small sphere of it in water has no strong, clear peak between 0.5 and 5 eV, but rises to 52 μm² per μm³ by 5 eV. The sphere's plasmon needs ε₁ near −3.5 and a small ε₂.", "From 4.60 eV to 4.96 eV, ε₁ is negative for one polarisation and positive for another, and that is the widest of several such stretches. But to count as hyperbolic it has to be larger in size than ε₂ in both, and no such range is 0.05 eV wide. Within that stretch it comes nearest at 4.72 eV, where ε is −0.65 + 8.4i across c and 0.67 + 8.9i along c."]}, "run_times": {"this_property": ["r²SCAN single point with independent-particle optics (16 atoms, 324 k-points, 162-point k-mesh for the optics, 264 bands, k·p interpolation between the k-points): 5.5 min on 4 vCPUs (Intel Xeon)."]}}